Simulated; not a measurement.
{"formula": "CaO", "space_group": "Fm-3m", "property": "a first look at the mean thermal expansion and, from orthorhombic up, each axis's", "method": {"name": "quasi-harmonic phonons in a learned potential, starting from the crystal as relaxed in r²SCAN", "program": "the learned potential PET-OMAD", "settings": {"potential": "PET-OMAD"}, "run_in": "PET-OMAD", "by_quantity": ["bulk modulus: PET-OMAD, Reuss's bound at 300 K, on a structure that the potential relaxed and DFT didn't", "Grüneisen parameter, linear thermal expansion: PET-OMAD, quasi-harmonic to first order, on a structure that the potential relaxed and DFT didn't, at 300 K", "heat capacity: PET-OMAD, quasi-harmonic to first order, at constant pressure, on a structure that the potential relaxed and DFT didn't, at 300 K", "mean linear thermal expansion: PET-OMAD, quasi-harmonic to first order, on a structure that the potential relaxed and DFT didn't"], "in_general": "The potential, not DFT, relaxes the crystal, whose phonons are calculated with it pulled and pushed. Grüneisen's relation gives the expansion, at the volume of 0 K. A potential's phonons can change erratically with strain. Which axis expands most is often wrong. The potential gives the forces and stresses. Our own scripts relax the crystal and take its compliance and force constants by finite differences, phonopy interpolates those, and the scripts sum over the modes.", "caveats": ["This first-order formula was chosen here over the full quasi-harmonic one because it matched measured expansions better, and this crystal may have been among those compared."]}, "structure": {"cell": {"a": 4.795}, "sites": [["Ca", "4a", 0, 0, 0], ["O", "4b", 0.5, 0.5, 0.5]], "relaxed_in": "r²SCAN", "starting_structure": "a measured one from the Crystallography Open Database"}, "values": {"mean_linear_thermal_expansion_at_300_K_by_a_learned_potential_in_10⁻⁶/K": 12.2, "mean_linear_thermal_expansion_from_300_to_1000_K_by_a_learned_potential_in_10⁻⁶/K": 13.6, "mean_Grüneisen_parameter_at_300_K_by_a_learned_potential": 1.53, "thermal_pressure_coefficient_at_300_K_by_a_learned_potential_in_MPa/K": 3.95, "Reuss_bulk_modulus_at_300_K_by_a_learned_potential_in_GPa": "105.5 (and 110.7 at 0 K without vibrations)", "heat_capacity_at_constant_pressure_at_300_K_by_a_learned_potential_in_J/(K·mol_of_atoms)": 21.6, "thermal_expansion_along_a_at_300_K_by_a_learned_potential_in_10⁻⁶/K": 12.2, "thermal_expansion_along_b_at_300_K_by_a_learned_potential_in_10⁻⁶/K": 12.2, "thermal_expansion_along_c_at_300_K_by_a_learned_potential_in_10⁻⁶/K": 12.2}, "notes_on_the_results": {"notes": ["Thermal expansion, quasi-harmonic to first order, in the learned potential PET-OMAD, which learned PBEsol. The potential itself relaxed the crystal, to 13.53 Å³ per atom, and every value here is for that structure, which DFT didn't relax. The phonons are on a dense mesh, with the crystal pulled and pushed a little. It leaves out electrons, spins, defects, melting and other changes of phase, and any anharmonicity beyond the modes' shift with strain.", "At 300 K the mean linear coefficient is 12.2 × 10⁻⁶/K. The mean coefficient is 5.0 at 100 K, 10.3 at 200 K, 13.0 at 400 K, 13.4 at 500 K, 13.8 at 700 K, 14.0 at 1000 K and 14.1 at 1300 K, and averages 13.6 from 300 to 1000 K. The modes and the stiffness are kept as at 0 K, so a real crystal's coefficient usually rises further when hot.", "At 300 K the coefficient is the mean Grüneisen parameter, 1.53, times the heat capacity, 2.59 J/(K cm³), over three times the bulk modulus, 107.7 GPa by Reuss's bound, all at the volume that zero-point motion gives at 0 K. The first two multiply to the thermal pressure coefficient, by which the pressure rises at fixed volume: 3.95 MPa/K.", "The lowest third of the modes, at 178 cm⁻¹ on average and with 92% of their kinetic energy on Ca, have a Grüneisen parameter of 1.38, and add 4.1 × 10⁻⁶/K to the mean coefficient. For the middle third (284 cm⁻¹, 57% on O) those are 1.95 and 5.3, and for the highest (383 cm⁻¹, 85% on O) 1.23 and 2.9.", "Zero-point motion changes the static crystal's volume by +0.84%, and warming to 300 K by a further +0.63%. That takes the bulk modulus from the static crystal's 110.7 GPa to 105.5. The heat capacity at 300 K is 21.3 J/(K·mol of atoms) at constant volume, and 21.6 at constant pressure."]}, "run_times": {"this_calculation": ["The learned potential PET-OMAD, relaxation (2 atoms): 8 s on 4 vCPUs (AMD EPYC).", "The learned potential PET-OMAD, relaxation, and quasi-harmonic phonons in supercells (2-atom unit cell): 31 s on 4 vCPUs (AMD EPYC).", "Together these used 2.6 vCPU-minutes."]}}